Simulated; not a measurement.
{"molecule": "In(allyl)2", "what": "The cross section and rate for the ionisation of bis(allyl)indium by electrons, with its polarisability, in the gas", "formula": "C6H10In", "ligands": {"allyl": "allyl"}, "about": "Each species is calculated as one molecule in vacuum, in its lowest form found. Molecules are chosen to fill series, and some have never been made.", "series": ["The ions of M(allyl)2, in the gas", "The ions of InX2, in the gas", "The ions of In(allyl)ₙ, in the gas", "The ions of In(allyl)₂₋ₙMeₙ, in the gas"], "method": {"structure": "The lowest form found of the neutral, a doublet, from starts that the learned potential OrbMol-v2 proposed. It was relaxed in ωB97X-D3(BJ), in PySCF.", "cross_section": "The binary-encounter-Bethe (BEB) model of Kim and Rudd (Phys. Rev. A 50, 3954), a formula with no fitted constant, on the binding and kinetic energies of Hartree–Fock orbitals from PySCF 2.15.1. Those are in def2-TZVP. The level with the largest share (99%) of the orbital that ωB97X-D3(BJ)'s ion lacks is moved to ωB97M-V's vertical ionisation energy, as is any that lies above that, and the others keep Hartree–Fock's energies, which are often too deep. The rates depend strongly on those levels, so they're rougher than the peak. It's the total over all the ions that a collision gives, but leaves out excitation followed by autoionisation. Orbitals of like energies are listed together. Atoms beyond Ne have that basis uncontracted, and SBKJC core potentials, after Huo and Kim (Chem. Phys. Lett. 319, 576). Ionisation from those cores is left out.", "on_G₀W₀'s_levels": "The same sum, on ωB97X-D3(BJ)'s orbitals in that basis, with their binding energies from PySCF's G₀W₀ (density-fitted, by analytic continuation), and with no level moved. Each estimates a band of the photoelectron spectrum, without spin–orbit coupling, though beyond about 20 eV a real band often breaks up into satellites. Levels that DFT puts deeper than 40 eV only keep DFT's energies, and are marked so. A level's make-up is Löwdin's, in the free atoms' orbitals. Each spin has levels of its own, which only roughly stand for the ion's multiplets.", "dipole_and_polarisability": "ωB97M-V without its VV10 term, in PySCF, with all electrons in x2c-TZVPPall and diffuse functions. The polarisability is the electronic part alone, from the dipole in small static fields."}, "checks_against_measurements": ["On 13 measured peak cross sections of main-group molecules (etchants, CO2 and halides of Si, Ga, Ge and Sn), BEB on Hartree–Fock's levels is off by a mean of 1.54 Å² (20.6%), and it misses the limits that were set beforehand (20% in values, 50% in their differences, and 85% of those with the right sign). Its mean signed error is -9.8%, and its largest is 3.71 Å². Its differences between related molecules are 38% off, and 10 of the 11 that are clearly not zero have the right sign. On those 13, BEB on G₀W₀'s levels is off by 22.7%, and misses the limits too. On 7 more (alcohols, oxides of nitrogen and C2H2), which are too few to judge, the two are off by 12.5% and 20.6%, or 16.1% and 19.5% with a rough value for SiMe4.", "The rates, and the cross sections away from the peak, aren't checked.", "On 240 measured photoelectron bands up to 20 eV, of 50 small closed-shell molecules with no metal (matched in order), G₀W₀ is off by a mean of 0.24 eV (1.6%) and at most 1.0 eV, which passes the limit of 3% that was set beforehand. On 58 measured first bands of closed shells, many with heavy atoms, G₀W₀ is off by a mean of 0.15 eV (1.3%) and at most 0.5 eV, which passes the limit of 3% that was set beforehand. Radicals' aren't checked.", "On 16 measured polarisabilities (of hydrides, halides, three metallocenes and OsO4), ωB97M-V is off by a mean of 0.31 Å³ (3.6%), which passes the limit of 6% that was set beforehand, as do its trends. It had no case like this one, so this counts as unchecked."], "vertical_ionisation_energy_eV": {"ωB97M-V": 6.66, "PBE0-D3(BJ)": 6.54, "r²SCAN-D4": 6.54, "B2GP-PLYP-D3(BJ)": 6.47, "CCSD(T)": 6.53}, "Hartree–Fock_orbitals_[binding_eV,kinetic_eV,electrons]": [[7.2, 23.4, 1, "moved to the ionisation energy"], [7.6, 28.5, 1], [8.9, 28.8, 2], [10.0, 25.7, 1], [11.5, 27.7, 1], [11.8, 28.5, 1], [13.3, 29.9, 4], [14.0, 25.5, 1], [14.2, 30.4, 4], [14.4, 24.6, 1], [15.8, 31.4, 4], [17.2, 27.1, 4], [20.3, 32.5, 4], [24.3, 40.6, 2], [24.9, 42.9, 2], [27.5, 106.5, 1], [27.5, 119.5, 9], [28.9, 44.5, 4], [96.9, 89.6, 6], [144.2, 59.7, 2], [305.4, 435.9, 12]], "BEB_cross_section_Å²": {"8 eV": 0.341, "10 eV": 1.22, "12 eV": 2.35, "15 eV": 4.36, "20 eV": 8.32, "30 eV": 14.0, "50 eV": 18.7, "70 eV": 19.6, "100 eV": 18.9, "200 eV": 14.9, "500 eV": 8.83, "1000 eV": 5.38}, "its_peak": {"eV": 71, "Å²": 19.6}, "BEB_rate_coefficient_for_Maxwellian_electrons_m³_per_s": {"kT = 2 eV": {"value": 1.4e-15, "with_the_methods'_highest_and_lowest_ionisation_energies": [1.4e-15, 1.5e-15]}, "kT = 3 eV": {"value": 7.4e-15, "with_the_methods'_highest_and_lowest_ionisation_energies": [7.4e-15, 7.7e-15]}, "kT = 5 eV": {"value": 3.5e-14, "with_the_methods'_highest_and_lowest_ionisation_energies": [3.5e-14, 3.6e-14]}, "kT = 10 eV": {"value": 1.5e-13, "with_the_methods'_highest_and_lowest_ionisation_energies": [1.5e-13, 1.5e-13]}}, "on_G₀W₀'s_levels": {"G₀W₀_levels_[binding_eV,kinetic_eV,electrons,make-up]": [[6.8, 26.4, 1, "43% C 2p, 30% In 5p"], [7.8, 30.4, 1, "82% C 2p"], [8.3, 31.3, 1, "86% C 2p"], [9.1, 28.6, 1, "77% C 2p, 20% In 5s"], [9.6, 27.1, 1, "70% C 2p, 22% In 5s"], [10.9, 29.2, 1, "89% C 2p"], [11.1, 30.0, 1, "88% C 2p"], [12.4, 30.9, 4, "57% C 2p, 39% H 1s"], [13.0, 23.8, 1, "64% C 2p, 24% In 5s"], [13.1, 32.3, 4, "65% C 2p, 32% H 1s"], [13.3, 23.9, 1, "63% C 2p, 29% In 5s"], [14.5, 31.5, 4, "71% C 2p, 24% H 1s"], [15.8, 27.7, 4, "66% C 2p, 27% H 1s"], [18.3, 33.3, 4, "37% C 2p, 33% H 1s"], [21.4, 44.7, 4, "44% C 2s, 22% H 1s"], [23.8, 112.7, 5, "90% In 4d"], [23.8, 120.2, 5, "99% In 4d"], [24.7, 43.4, 4, "64% C 2s"], [84.7, 89.9, 6, "100% In 4p", "DFT's"], [127.9, 60.5, 2, "99% In 4s", "DFT's"], [279.5, 435.5, 12, "99% C 1s", "DFT's"]], "BEB_cross_section_Å²": {"8 eV": 0.26, "10 eV": 1.16, "12 eV": 2.35, "15 eV": 4.87, "20 eV": 9.49, "30 eV": 16.0, "50 eV": 21.0, "70 eV": 21.8, "100 eV": 21.0, "200 eV": 16.5, "500 eV": 9.73, "1000 eV": 5.92}, "its_peak": {"eV": 70, "Å²": 21.8}, "BEB_rate_coefficient_for_Maxwellian_electrons_m³_per_s": {"kT = 2 eV": 1.4e-15, "kT = 3 eV": 7.8e-15, "kT = 5 eV": 3.9e-14, "kT = 10 eV": 1.7e-13}, "agreement": "Its first level, at 6.78 eV, is 2% above ωB97M-V's vertical ionisation energy. Its peak is 12% above that on Hartree–Fock's levels, and its rate at kT = 3 eV is 5% above theirs."}, "in_ωB97M-V": {"dipole_moment_D": 0.6, "mean_polarisability_Å³": 20.6}, "atoms_in_ωB97X-D3(BJ)_Å": "In 0.000 0.000 0.000; C 1.855 0.330 -1.196; C 2.934 0.158 -0.192; C 3.413 1.113 0.624; H 1.890 -0.411 -2.008; H 1.807 1.344 -1.617; H 3.323 -0.862 -0.073; H 4.186 0.894 1.366; H 3.064 2.150 0.555; C 0.125 -1.714 1.424; C 0.798 -2.766 0.623; C 0.193 -3.635 -0.206; H -0.900 -1.979 1.720; H 0.701 -1.400 2.306; H 1.895 -2.784 0.674; H 0.768 -4.357 -0.793; H -0.899 -3.666 -0.304", "run_times": ["ωB97X-D3(BJ) relaxations of a neutral species, with its vibrations, and its single points in four functionals and with spin–orbit coupling, and its ions at that structure, its Hartree–Fock orbitals and its dipole in small fields, in PySCF (17 atoms): 951 s on 8 vCPUs (AMD EPYC).", "ωB97X-D3(BJ) single points of a neutral and its cation, with the neutral's Hartree–Fock orbitals and G0W0 levels, in PySCF (17 atoms): 272 s on 8 vCPUs (AMD EPYC)."]}